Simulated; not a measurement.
{"formula": "BeTe", "space_group": "F-43m", "property": "the band gap as a Kohn–Sham gap plus an explicit derivative discontinuity", "method": {"name": "the GLLB-SC potential, starting from the crystal as relaxed in r²SCAN", "program": "GPAW 26.7.0", "run_in": "GLLB-SC", "in_general": "Kuisma and colleagues' potential (2010) models exact exchange, and jumps when an electron is added. It runs self-consistently on the ground state's structure, in any antiferromagnetic order, without spin–orbit coupling. Against measured gaps (Tran and Blaha's list, 2017), at measured cells, ours err by 0.35 eV without bias for 29 common s–p semiconductors. They average 0.8 eV too high for 19 wide-gap insulators, and 0.9 too low for four copper(I) compounds. GPAW gives the levels and the discontinuity, and our own scripts find the band edges. Any check in JDFTx uses pseudopotentials from an atomic solver of our own, since it can't read GPAW's files."}, "structure": {"cell": {"a": 5.658}, "sites": [["Be", "4a", 0, 0, 0], ["Te", "4c", 0.25, 0.25, 0.25]], "relaxed_in": "r²SCAN", "starting_structure": "a calculated one from the Materials Project"}, "values": {"band_gap_in_GLLB-SC_in_eV": 3.17, "excess_of_the_least_direct_gap_over_the_band_gap_in_GLLB-SC_in_eV": 1.76}, "notes_on_the_results": {"notes": ["Band gap in GLLB-SC, by GPAW, on the structure that r²SCAN gave: 3.17 eV, indirect, from Γ to X. The least direct gap is 4.93 eV, at Γ.", "The Kohn–Sham levels lie 2.18 eV apart, and the derivative discontinuity raises the empty ones by 0.99 eV.", "Band gap in r²SCAN itself, by our DFT code in the ground state: 2.37 eV, indirect, from Γ to X."]}, "run_times": {"this_calculation": ["GPAW, GLLB-SC ground state and band-edge search (2 atoms, 6×6×6 k-mesh): 14 s on 16 vCPUs (Intel Xeon)."]}}